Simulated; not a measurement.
{"formula": "C14H10N4", "space_group": "P2_1/c", "property": "electric field gradients and quadrupole couplings", "method": {"name": "r²SCAN+rVV10", "program": "dft", "known_error": "In our tests on 74 crystals, 83 quadrupole couplings of various elements lay typically 10% from the measured ones, and within 25% four times in five, though small ones can be far off."}, "notes": ["The gradients are for atoms at rest. Vzz is the tensor's principal value of largest size. A coupling is the size of eQVzz/h, for the isotope's tabulated quadrupole moment Q (Stone, IAEA, INDC(NDS)-0833, 2021). A site's number counts its element's sites in the structure's order.", "Our tests had no ²H, and no ¹⁴N in a molecule. Where water or a CH₃, NH₃ or NH₄ group turns, a measured coupling is an average, and can be far smaller.", "The remaining notes are on the crystal's structure and ground state.", "In a crystal of molecules, the gap in r²SCAN+rVV10 was typically 35 to 45% narrower than by G₀W₀ in our tests."], "caution": "Some of these results are doubtful; see the notes after them.", "structure": {"cell": {"a": 8.627, "b": 8.172, "c": 8.087, "beta": 107.78}, "sites": [["C", "4e", 0.0623, 0.0754, 0.1621], ["C", "4e", 0.1008, 0.5921, 0.4343], ["C", "4e", 0.1226, 0.165, 0.3335], ["C", "4e", 0.1655, 0.5185, 0.5959], ["C", "4e", 0.1811, 0.0577, 0.4829], ["C", "4e", 0.3436, 0.5377, 0.6987], ["C", "4e", 0.4349, 0.6331, 0.6099], ["H", "4e", 0.0236, 0.2382, 0.3529], ["H", "4e", 0.1795, 0.6631, 0.3802], ["H", "4e", 0.2222, 0.2489, 0.3352], ["H", "4e", 0.3589, 0.5967, 0.8246], ["H", "4e", 0.4033, 0.0818, 0.2283], ["N", "4e", 0.2275, 0.5283, 0.1012], ["N", "4e", 0.5057, 0.7093, 0.5368]], "relaxed_in": "r²SCAN+rVV10", "starting_structure": "a measured one from the Crystallography Open Database"}, "values": {"sites": {"C1": {"Vzz_1e21_V_per_m2": 2.05, "asymmetry": 0.87}, "C2": {"Vzz_1e21_V_per_m2": 2.8, "asymmetry": 0.06}, "C3": {"Vzz_1e21_V_per_m2": 2.08, "asymmetry": 0.68}, "C4": {"Vzz_1e21_V_per_m2": 2.17, "asymmetry": 0.85}, "C5": {"Vzz_1e21_V_per_m2": -3.81, "asymmetry": 0.03}, "C6": {"Vzz_1e21_V_per_m2": 2.05, "asymmetry": 0.47}, "C7": {"Vzz_1e21_V_per_m2": -3.97, "asymmetry": 0.01}, "H1": {"Vzz_1e21_V_per_m2": 2.68, "asymmetry": 0.06, "isotope": "2H", "quadrupole_coupling_size_MHz": 0.185, "highest_NQR_line_MHz": 0.142}, "H2": {"Vzz_1e21_V_per_m2": 2.83, "asymmetry": 0.11, "isotope": "2H", "quadrupole_coupling_size_MHz": 0.196, "highest_NQR_line_MHz": 0.152}, "H3": {"Vzz_1e21_V_per_m2": 2.58, "asymmetry": 0.03, "isotope": "2H", "quadrupole_coupling_size_MHz": 0.178, "highest_NQR_line_MHz": 0.135}, "H4": {"Vzz_1e21_V_per_m2": 2.57, "asymmetry": 0.05, "isotope": "2H", "quadrupole_coupling_size_MHz": 0.178, "highest_NQR_line_MHz": 0.136}, "H5": {"Vzz_1e21_V_per_m2": 2.61, "asymmetry": 0.06, "isotope": "2H", "quadrupole_coupling_size_MHz": 0.181, "highest_NQR_line_MHz": 0.138}, "N1": {"Vzz_1e21_V_per_m2": -8.03, "asymmetry": 0.1, "Vzz_axis": "towards a neighbouring C", "isotope": "14N", "quadrupole_coupling_size_MHz": 3.97, "highest_NQR_line_MHz": 3.08}, "N2": {"Vzz_1e21_V_per_m2": -7.67, "asymmetry": 0.13, "Vzz_axis": "towards a neighbouring C", "isotope": "14N", "quadrupole_coupling_size_MHz": 3.79, "highest_NQR_line_MHz": 2.97}}}, "ground_state": {"method": "r²SCAN+rVV10", "program": "dft", "energy_above_hull_meV_per_atom": 277, "magnetic_order": "none"}, "notes_on_the_results": {"notes": ["By Löwdin's projections, N1's p orbital along the axis of Vzz holds 1.50 electrons, and the two across it 1.12 each on average; N2's p orbital along the axis of Vzz holds 1.49 electrons, and the two across it 1.13 each on average. These counts move charge from anions to cations, so they compare only between sites with like neighbours, and to about 0.03 electron. In our tests such counts followed large changes of a gradient, but not always those of about 10%.", "Where the asymmetry is near 1, Vzz's sign and axis say little.", "The remaining notes are on the crystal's structure and ground state.", "Its volume ends 5% smaller than in the measured structure from which it began. The calculation leaves out thermal and zero-point expansion."]}, "run_times": {"this_property": ["r²SCAN+rVV10 single point with electric field gradients (56 atoms, 72 k-points): 22 s on 16 vCPUs (Intel Xeon).", "r²SCAN+rVV10 single point (56 atoms, 72 k-points): 13 s on 16 vCPUs (AMD EPYC).", "Together these used 9.3 vCPU-minutes."]}}